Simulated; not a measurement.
{"formula": "Ga2BiAs", "space_group": "R3m", "property": "electric field gradients and quadrupole couplings", "method": {"name": "r²SCAN+rVV10", "program": "dft", "known_error": "In our tests on 74 crystals, 83 quadrupole couplings of various elements lay typically 10% from the measured ones, and within 25% four times in five, though small ones can be far off."}, "notes": ["The gradients are for atoms at rest. Vzz is the tensor's principal value of largest size. A coupling is the size of eQVzz/h, for the isotope's tabulated quadrupole moment Q (Stone, IAEA, INDC(NDS)-0833, 2021, and for Bi arXiv:2503.19488). A site's number counts its element's sites in the structure's order. The gradients are calculated with harder PAW data than usual, which can change the gradients at elements other than Bi by about a tenth.", "Spin–orbit coupling is left out, which can move the gradients at and beside Bi. In our tests it moved some heavy elements' by next to nothing, and Bi's in Bi₂Se₃ by over half."], "caution": "Some of these results are doubtful; see the notes after them.", "values": {"sites": {"Ga1": {"Vzz_1e21_V_per_m2": -0.91, "asymmetry": 0.0, "isotope": "69Ga", "quadrupole_coupling_size_MHz": 3.76, "highest_NQR_line_MHz": 1.88}, "Ga2": {"Vzz_1e21_V_per_m2": 0.47, "asymmetry": 0.0, "isotope": "69Ga", "quadrupole_coupling_size_MHz": 1.96, "highest_NQR_line_MHz": 0.979}, "Bi": {"Vzz_1e21_V_per_m2": 11.1, "asymmetry": 0.0, "Vzz_axis": "along c (towards a neighbouring Ga)", "isotope": "209Bi", "quadrupole_coupling_size_MHz": 113, "highest_NQR_line_MHz": 18.8}, "As": {"Vzz_1e21_V_per_m2": -4.35, "asymmetry": 0.0, "isotope": "75As", "quadrupole_coupling_size_MHz": 32.7, "highest_NQR_line_MHz": 16.4}}}, "structure": {"cell": {"a": 4.228, "c": 20.827}, "sites": [["Ga", "3a", 0, 0, 0], ["Ga", "3a", 0, 0, 0.4856], ["Bi", "3a", 0, 0, 0.6167], ["As", "3a", 0, 0, 0.1174]], "relaxed_in": "r²SCAN+rVV10", "starting_structure": "a calculated one from the Materials Project"}, "ground_state": {"method": "r²SCAN+rVV10", "program": "dft", "energy_above_hull_meV_per_atom": 79, "magnetic_order": "none"}, "notes_on_the_results": {"notes": ["By Löwdin's projections, Bi's p orbital along the axis of Vzz holds 1.09 electrons, and the two across it 1.10 each on average. These counts move charge from anions to cations, so they compare only between sites with like neighbours, and to about 0.03 electron. In our tests an imbalance of under 0.2 electron followed the gradient poorly.", "At Ga1, Ga2 and As, a coarser mesh of k-points may change the gradient by up to a quarter, or by 0.04 × 10²¹ V/m² where it is small.", "The remaining notes are on the crystal's structure and ground state.", "Another structure of this formula, one from the Materials Project in space group P-4m2, lies 11 meV per atom below the crystal."]}, "run_times": {"this_property": ["r²SCAN+rVV10 single point with electric field gradients, 2 runs (4 atoms, 800 eV cutoff): 38 s (4,000 k-points) and 51 s (10,584 k-points) on 16 vCPUs (AMD EPYC).", "r²SCAN+rVV10 single point (4 atoms, 2,048 k-points): 38 s on 4 vCPUs (AMD EPYC).", "Together these used 26 vCPU-minutes."]}}